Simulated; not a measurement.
{"material": "amorphous C₆₄B₁₈Si₁₈ at 2.051 g/cm³", "nominal_atomic_percent": {"B": 18.0, "C": 64.0, "Si": 18.0}, "how_its_cells_were_made": "Learned potentials (NEPs) cooled 6 melts of about 100 atoms (starting temperature 3300 to 3800 K) at 7.8 to 120 K/ps, at the stated density. Of several coolings of each, the amorphous one of lowest energy was annealed by the learned potential PET-MAD. The amorphous ones were 5 from NEP89. VASP, in r²SCAN+rVV10 without spin, then relaxed each glass's atoms at 0 K. Springs hindered gas molecules from forming while it was hot. The density is an input. So fast a quench leaves far more dangling bonds than a real film has, and the composition may really crystallise or unmix.", "remarks": ["Some of these results are doubtful; see the notes after them."], "cell": "Number 3 of 5. One cell's values scatter about the glass's.", "atoms_in_the_cell": {"B": 18, "C": 64, "Si": 18}, "structure": {"method": "A learned potential's quench, last relaxed in r²SCAN+rVV10 by our DFT code.", "cubic_cell_side_angstrom": 10.595, "positions_angstrom": {"B": [[1.41, 2.8, 7.91], [8.1, 3.02, 10.25], [10.5, 7.24, 2.09], [9.41, 2.18, 7.11], [3.1, 8.7, 6.34], [7.98, 5.72, 9.15], [6.59, 4.6, 3.68], [7.06, 9.2, 5.74], [3.8, 1.37, 6.88], [7.56, 8.3, 1.74], [3.13, 4.69, 4.47], [4.31, 8.76, 4.01], [5.37, 6.9, 2.2], [1.92, 0.99, 0.62], [9.13, 7.62, 6.09], [7.38, 2.52, 2.55], [5.58, 5.54, 9.18], [3.19, 4.92, 8.03]], "C": [[6.03, 6.52, 10.31], [6.48, 7.91, 2.79], [5.52, 8.95, 3.06], [9.81, 8.87, 6.88], [5.12, 6.66, 0.74], [5.58, 2.0, 0.79], [5.49, 10.15, 2.27], [8.21, 7.37, 0.68], [3.14, 2.99, 10.42], [1.75, 4.69, 5.21], [0.76, 9.63, 1.72], [0.74, 8.48, 2.56], [6.81, 4.7, 8.64], [7.88, 2.27, 6.79], [0.14, 5.69, 2.64], [0.51, 8.2, 9.51], [5.43, 5.52, 4.35], [2.82, 3.52, 7.55], [10.27, 9.92, 0.66], [6.4, 3.13, 3.5], [9.83, 0.71, 7.42], [7.86, 10.38, 6.33], [0.34, 0.44, 8.37], [9.18, 10.16, 6.84], [3.38, 5.38, 3.08], [6.77, 1.49, 1.45], [2.97, 9.19, 3.36], [6.71, 0.09, 1.83], [4.4, 8.79, 5.51], [1.51, 1.25, 7.88], [1.79, 8.42, 3.54], [7.73, 7.86, 5.54], [4.66, 5.94, 3.17], [9.73, 7.4, 0.72], [2.25, 7.48, 5.86], [5.54, 9.58, 5.6], [8.98, 10.46, 1.23], [8.96, 2.84, 2.49], [4.31, 3.71, 10.11], [4.55, 4.66, 5.19], [1.22, 5.27, 1.65], [2.59, 5.37, 1.85], [10.33, 8.61, 10.57], [2.42, 9.68, 7.26], [3.03, 10.19, 2.37], [4.28, 0.23, 2.0], [1.85, 10.49, 1.65], [3.16, 1.8, 0.52], [3.86, 2.9, 6.88], [7.48, 6.67, 10.32], [5.02, 3.7, 6.2], [2.59, 0.52, 7.36], [0.75, 4.91, 0.25], [9.47, 5.55, 8.91], [10.56, 3.3, 7.16], [4.11, 5.0, 9.26], [7.24, 1.05, 6.46], [5.59, 3.11, 10.43], [7.89, 5.42, 3.53], [4.36, 1.33, 1.1], [9.77, 6.11, 5.81], [7.86, 9.82, 1.66], [1.67, 7.45, 4.61], [6.8, 3.55, 9.77]], "Si": [[4.97, 2.6, 4.46], [1.41, 3.4, 9.92], [0.04, 6.48, 9.94], [0.56, 5.97, 4.46], [10.39, 5.18, 7.35], [8.94, 1.71, 0.92], [0.74, 9.22, 7.99], [8.51, 4.84, 5.23], [0.21, 0.89, 10.21], [6.87, 3.89, 6.86], [2.03, 5.86, 6.79], [6.95, 6.83, 4.26], [9.11, 4.77, 2.32], [9.36, 2.74, 4.32], [5.45, 0.79, 6.02], [9.45, 4.42, 10.52], [3.71, 5.59, 0.39], [0.66, 3.28, 5.47]]}}, "density": {"method": "It's an input.", "g_per_cm3": 2.05}, "pressure": {"method": "The static pressure at that density, in r²SCAN+rVV10 by our DFT code.", "known_error": "It was within 1.5 GPa of VASP's in 19 films. It depends on the quench, and isn't a prediction of a deposited film's stress.", "gpa": -0.4}, "thermal_conductivity": {"method": "Calculated by the harmonic theory of Allen and Feldman, in r²SCAN+rVV10 without spin, by our plane-wave PAW DFT code. That relaxed the cell's atoms again at its volume, to 0.003 eV/Å, and found its force constants by perturbation theory, at 500 eV and the k-point (¼, ¼, ¼). They were interpolated to 4×4×4 wavevectors. The long-ranged forces of the Born charges are left out in this cell, where the filled and empty levels at that k-point, which may be a defect's, lie within 0.5 eV, and the levels there are smeared by 0.05 eV. A mode's diffusivity sums its couplings to the others by the heat flux, and we gave that sum's delta function a Gaussian's standard deviation of 2.2 meV, which is four spacings of the lower half of the modes. The modes have Bose–Einstein statistics, and the structure is frozen at every temperature. Anharmonicity, the long free paths of sound waves, any electrons' heat and a film's interfaces are left out.", "known_error": "It failed its check, and can read far too low. For 17 films of silicon nitride, silicon and carbon at room temperature, it gave a median 0.7 of the measured value, and 0.4 to 1.0 for eight in ten. It told them apart no better than one constant does. Hydrogenated silicon came out at a third of the measured value, and a bulk diamond-like carbon at under a tenth. Three carbon films read 0.8 to 1.5 at room temperature, and 0.4 to 0.9 at 100 K.", "at_300_k_w_per_m_k": 1.07, "along_x_y_and_z_at_300_k_w_per_m_k": [1.35, 1.11, 0.762], "by_temperature_w_per_m_k": {"100 K": 0.385, "150 K": 0.623, "200 K": 0.815, "250 K": 0.962, "300 K": 1.07, "400 K": 1.22, "500 K": 1.31, "600 K": 1.37}}, "notes_on_the_results": {"remarks": ["1 of the 6 melts ended with crystallites or stacked layers, and is left out."]}, "run_times": ["r²SCAN+rVV10 relaxation, perturbation theory and Allen–Feldman sums in our DFT code (100 atoms): 403 s on 16 vCPUs (AMD EPYC)."]}